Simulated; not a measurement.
{"formula": "CsMo2O2(PO4)(P2O7)", "space_group": "P2/c", "property": "orbital make-up of the electronic states", "method": {"name": "r²SCAN+U (U = 2.7 eV on Mo), with Löwdin's projections of the states", "program": "our DFT code", "known_error": "In our tests on eleven compounds of Cr to Ni, VASP's U, which acts on other orbitals than our DFT code's, gave the d states 1 to 9 points more of the valence edge, in one made the lowest empty state another band's, and moved the d states' centre up by up to 0.4 eV and the anion's p down by up to 0.6 in the five where those were compared, while another choice of orbitals often changes a share by 10 to 60% of itself."}, "notes": ["Our DFT code projects the states on free atoms' orbitals, made orthogonal by Löwdin's method, and our own script averages over energy, so counts and shares are approximate.", "A shell's centre is the mean energy of the middle 80% of its filled states, over all its element's atoms, and its marks are the means around their 10% and 90% points. Its count includes its share of the bonds, so a formally empty shell has one too.", "What a shell has below the lowest energy that is counted, as in the 2s bands of N, O and F, is left out, so its count can be short.", "Energies are from the valence-band top, and states are counted down to −12 eV, or −17 for Cs 5p. A shell may have gaps between its marks, so its centre is a mean and needn't be a level. Weight in a distant band can pull a mark far out, and the centre too.", "The U lowers the filled states of the shell that it acts on and raises the empty ones, so these figures depend on its size.", "The shares of the highest filled and the lowest empty state are means over any states that are degenerate with them. Those within 0.3 eV can differ, since a flatter band nearby can outweigh that state.", "The rest of the states lies in shells that aren't named, such as most elements' outer s, or in no orbital, as between the atoms. Most metals' empty p shells aren't projected on, so their neighbours' counts and shares take in part of that weight.", "The empty d shell of Cs isn't projected on, so the other atoms' shares take in part of that weight.", "These states are calculated without spin–orbit coupling, which would split Cs 5p.", "The remaining notes are on the crystal's structure and ground state.", "The gap in r²SCAN+U may be too narrow, but a U on Mo or W can also open a gap in a crystal that is really a metal.", "r²SCAN+U can choose the wrong magnetic order, or give one to a crystal that really has none.", "A U can give moments to a compound with one d electron that really has none, as it does the metal SrVO₃, and VO₂, whose ions really pair."], "caution": "The crystal's structure or ground state is in some doubt; see the notes after the results.", "structure": {"cell": {"a": 7.66, "b": 8.481, "c": 9.033, "beta": 101.32}, "sites": [["Cs", "2e", 0, 0.2016, 0.25], ["Mo", "4g", 0.2842, 0.2339, 0.9309], ["P", "2f", 0.5, 0.0462, 0.25], ["P", "4g", 0.3501, 0.4394, 0.6355], ["O", "2f", 0.5, 0.4649, 0.25], ["O", "4g", 0.0784, 0.1601, 0.9146], ["O", "4g", 0.2372, 0.3562, 0.7329], ["O", "4g", 0.2369, 0.4385, 0.0377], ["O", "4g", 0.3735, 0.1513, 0.14], ["O", "4g", 0.384, 0.0516, 0.8342], ["O", "4g", 0.4457, 0.3277, 0.5483]], "relaxed_in": "r²SCAN+U (U = 2.7 eV on Mo)", "starting_structure": "a calculated one from the Materials Project"}, "values": {"filled_shells": {"Cs 5p": {"electrons_per_atom": 6.0, "centre_eV": -7.01, "lower_mark_eV": -7.3, "upper_mark_eV": -6.3}, "Mo 4d": {"electrons_per_atom": 3.5, "centre_eV": -4.56, "lower_mark_eV": -7.7, "upper_mark_eV": -0.7}, "P 3p": {"electrons_per_atom": 1.1, "centre_eV": -6.31, "lower_mark_eV": -8.7, "upper_mark_eV": -3.1}, "O 2p": {"electrons_per_atom": 4.9, "centre_eV": -3.92, "lower_mark_eV": -7.5, "upper_mark_eV": -1.7}}, "shares_within_0.3_eV_of_the_valence_band_top_percent": {"O 2p": 48, "Mo 4d": 47, "P 3p": 2, "the rest": 4}, "shares_within_0.3_eV_of_the_conduction_band_bottom_percent": {"Mo 4d": 59, "O 2p": 34, "P 3p": 1, "the rest": 5}, "shares_of_the_highest_filled_state_percent": {"O 2p": 49, "Mo 4d": 46, "P 3p": 2, "the rest": 3}, "shares_of_the_lowest_empty_state_percent": {"Mo 4d": 60, "O 2p": 32, "P 3p": 2, "the rest": 6}}, "ground_state": {"method": "r²SCAN+U", "program": "our DFT code", "energy_above_hull_meV_per_atom": 0, "magnetic_order": "antiferromagnetic"}, "notes_on_the_results": {"notes": ["The highest energy at which Cs 5p holds most of the states is −6.93 eV, with no empty range between that and the next filled states.", "The remaining notes are on the crystal's structure and ground state.", "The electrons with a U may settle in several states, and this is the lowest that a search found in this cell."]}, "run_times": {"this_property": ["Our DFT code, r²SCAN+U single point with density of states (38 atoms, 36 k-points, 392-point k-mesh for the density of states, spin-polarised): 12 min on 16 vCPUs (AMD EPYC)."]}}